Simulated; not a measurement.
{"formula": "FeRh2B", "space_group": "Pnma", "property": "plasma frequency and Fermi velocity", "method": {"name": "r²SCAN", "program": "The DFT code and BoltzTraP2 26.3.1", "known_error": "In our tests on 28 metals, its plasma frequencies missed the measured ones by 13% in the median and were mostly too high, most of all in the magnets Fe and FeSn, at 1.7 and 2.6 times the measured."}, "notes": ["BoltzTraP2 interpolated the bands from 468 irreducible k-points. The sums over the Fermi surface are at 300 K, without spin–orbit coupling. The plasma frequency is Drude's, unscreened. All electrons are taken to have one mean free path λ, which isn't calculated. Correlations that make electrons heavier are left out.", "These are the figures of the magnetic order that is given, and can change much with that order.", "The remaining notes are on the crystal's structure and ground state.", "r²SCAN puts the magnetic metals Cr, Fe and Co too low in energy beside many of their compounds, so one that has been made can seem unstable, most of all where that element is among its competing phases.", "r²SCAN can give a metal moments that are too large, or that the real one lacks, and can choose the wrong order."], "structure": {"cell": {"a": 5.832, "b": 5.582, "c": 5.843}, "sites": [["Fe", "4c", 0.0061, 0.25, 0.0067], ["Rh", "8d", 0.1607, -0.001, 0.332], ["B", "4c", 0.1192, 0.25, 0.6187]], "relaxed_in": "r²SCAN", "starting_structure": "a calculated one from the Alexandria database"}, "values": {"plasma_frequency_eV": 3.21, "rms_fermi_velocity_1e5_m_per_s": 3.32, "resistivity_times_mean_free_path_1e-16_ohm_m2": 19.0, "lowest_plasma_frequency_eV": 2.92, "highest_plasma_frequency_eV": 3.52, "resistivity_times_mean_free_path_along_best_axis_1e-16_ohm_m2": 12.6, "resistivity_times_mean_free_path_along_worst_axis_1e-16_ohm_m2": 26.4, "spin_polarisation_of_current_percent": 44}, "ground_state": {"method": "r²SCAN", "program": "dft", "energy_above_hull_meV_per_atom": 39, "magnetic_order": "ferromagnetic"}, "notes_on_the_results": {"notes": ["The plasma frequency is 3.52 eV along b, 3.17 along c and 2.92 along a, with a root mean square of 3.21.", "The resistivity times λ is 12.6 × 10⁻¹⁶ Ω m² along b, 24.5 along c and 26.4 along a, with a harmonic mean of 19.0.", "The mean plasma frequency is 2.72 eV for the majority spin and 1.70 eV for the minority spin, which add in squares. In these sums the two spins have 0.12 and 0.31 states per eV and atom, with root-mean-square velocities of 5.31 and 2.08 × 10⁵ m/s. With one relaxation time, the current's spin polarisation is 44%, in favour of the majority spin."]}, "run_times": {"this_property": ["r²SCAN single point with band energies, 6 runs (16 atoms, 432 k-points, spin-polarised): from 24 s (bands at 80 k-points) to 58 s (bands at 320 k-points) on 16 vCPUs (AMD EPYC), summing to 4.1 min.", "BoltzTraP2, band interpolation and Boltzmann transport, 3 runs (16 atoms, 15 bands): from 6 s (80 irreducible k-points) to 8 s (468 irreducible k-points) on 4 vCPUs (Intel Xeon), summing to 20 s.", "Together these used 66 vCPU-minutes."]}}